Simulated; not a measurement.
{"formula": "YAg3Cl6", "space_group": "R-3", "property": "Bader charges", "method": {"name": "r²SCAN+rVV10, with Bader's analysis of the density", "program": "our DFT code", "known_error": "In our tests on over 100 crystals, our DFT code's and VASP's mean charges of an element differed by 0.01 e in the median, and by about 0.3 e at most, in perchlorates, where our DFT code's match a calculation with all the electrons."}, "notes": ["A Bader charge is not an oxidation state: in a salt it's usually smaller, and in an alloy it also counts how the atoms share the space.", "Our own script averages the atoms' charges, and gives any maximum of the density on a bond between two like atoms of a non-metal or metalloid to those atoms.", "The remaining notes are on the crystal's structure and ground state.", "r²SCAN+rVV10 puts Cu's and Ag's filled d levels too high, so such a compound's gap is typically 1 to 2 eV too narrow, and can close."], "structure": {"cell": {"a": 6.8, "c": 18.426}, "sites": [["Ag", "3a", 0, 0, 0], ["Ag", "6c", 0, 0, 0.3062], ["Y", "3b", 0, 0, 0.5], ["Cl", "18f", 0.0116, 0.3619, 0.2508]], "relaxed_in": "r²SCAN+rVV10", "starting_structure": "a calculated one from the Materials Project"}, "values": {"mean_charges_e": {"Ag": 0.63, "Y": 2.17, "Cl": -0.68}, "mean_basin_volumes_Å3": {"Ag": 19.7, "Y": 13.8, "Cl": 28.7}}, "ground_state": {"method": "r²SCAN+rVV10", "program": "our DFT code", "energy_above_hull_meV_per_atom": 28, "magnetic_order": "none"}, "run_times": {"this_property": ["Our DFT code, r²SCAN+rVV10 single point with Bader charges (10 atoms, 196 k-points): 27 s on 4 vCPUs (Intel Xeon)."]}}